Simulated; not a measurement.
{"formula": "MoMnCo2", "space_group": "Fm-3m", "property": "plasma frequency and Fermi velocity", "method": {"name": "r²SCAN", "program": "The DFT code and BoltzTraP2 26.3.1", "known_error": "In our tests on 28 metals, its plasma frequencies missed the measured ones by 13% in the median and were mostly too high, most of all in the magnets Fe and FeSn, at 1.7 and 2.6 times the measured."}, "notes": ["BoltzTraP2 interpolated the bands from 145 irreducible k-points. The sums over the Fermi surface are at 300 K, without spin–orbit coupling. The plasma frequency is Drude's, unscreened. All electrons are taken to have one mean free path λ, which isn't calculated. Correlations that make electrons heavier are left out.", "These are the figures of the magnetic order that is given, and can change much with that order.", "The remaining notes are on the crystal's structure and ground state.", "r²SCAN puts the magnetic metals Cr, Fe and Co too low in energy beside many of their compounds, so one that has been made can seem unstable, most of all where that element is among its competing phases.", "r²SCAN can give a metal moments that are too large, or that the real one lacks, and can choose the wrong order."], "caution": "The crystal's structure or ground state is in some doubt; see the notes after the results.", "structure": {"cell": {"a": 5.874}, "sites": [["Mo", "4a", 0, 0, 0], ["Mn", "4b", 0.5, 0.5, 0.5], ["Co", "8c", 0.25, 0.25, 0.25]], "relaxed_in": "r²SCAN", "starting_structure": "a calculated one from the Alexandria database"}, "values": {"plasma_frequency_eV": 3.4, "rms_fermi_velocity_1e5_m_per_s": 4.34, "resistivity_times_mean_free_path_1e-16_ohm_m2": 18.8, "spin_polarisation_of_current_percent": 12}, "ground_state": {"method": "r²SCAN", "program": "dft", "energy_above_hull_meV_per_atom": 47, "magnetic_order": "ferromagnetic"}, "notes_on_the_results": {"notes": ["The mean plasma frequency is 2.55 eV for the majority spin and 2.25 eV for the minority spin, which add in squares. In these sums the two spins have 0.19 and 0.11 states per eV and atom, with root-mean-square velocities of 4.07 and 4.80 × 10⁵ m/s. With one relaxation time, the current's spin polarisation is 12%, in favour of the majority spin.", "The remaining notes are on the crystal's structure and ground state.", "The crystal's relaxation moved far from the starting structure.", "The crystal's relaxation began in space group I4/mmm with 4 atoms in the primitive cell, and ended within 0.03 Å of the higher symmetry of space group Fm-3m."]}, "run_times": {"this_property": ["r²SCAN single point with band energies, 3 runs (4 atoms, 16×16×16 k-mesh, spin-polarised): from 19 s (bands at 56 k-points) to 31 s (bands at 320 k-points) on 4 vCPUs (Intel Xeon), summing to 73 s.", "BoltzTraP2, band interpolation and Boltzmann transport, 2 runs (4 atoms): 11 s (6 bands, 56 irreducible k-points) and 11 s (7 bands, 145 irreducible k-points) on 4 vCPUs (AMD EPYC).", "Together these used 6.3 vCPU-minutes."]}}